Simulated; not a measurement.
{"formula": "Zr2Pd4GaAl", "space_group": "P-3m1", "property": "Bader charges", "method": {"name": "r²SCAN, with Bader's analysis of the density", "program": "our DFT code", "known_error": "In our tests on over 100 crystals, our DFT code's and VASP's mean charges of an element differed by 0.01 e in the median, and by about 0.3 e at most, in perchlorates, where our DFT code's match a calculation with all the electrons."}, "notes": ["Sites are numbered by element in the order of the structure's list, and are given only where an element's atoms differ by 0.05 e or more.", "A Bader charge is not an oxidation state: in a salt it's usually smaller, and in an alloy it also counts how the atoms share the space.", "Our own script averages the atoms' charges, and gives any maximum of the density on a bond between two like atoms of a non-metal or metalloid to those atoms.", "Electrons between the atoms, as in an electride, count as an atom's unless the density has a maximum there."], "values": {"mean_charges_e": {"Zr": 1.78, "Pd": -1.36, "Ga": 0.28, "Al": 1.62}, "charges_of_unlike_sites_e": {"Pd1": -1.69, "Pd2": -1.04}, "mean_basin_volumes_Å3": {"Zr": 14.1, "Pd": 21.2, "Ga": 14.8, "Al": 8.6}}, "structure": {"cell": {"a": 4.288, "c": 8.571}, "sites": [["Zr", "2d", "1/3", "2/3", 0.2491], ["Pd", "2d", "1/3", "2/3", 0.5847], ["Pd", "2d", "1/3", "2/3", 0.913], ["Ga", "1a", 0, 0, 0], ["Al", "1b", 0, 0, 0.5]], "relaxed_in": "r²SCAN", "starting_structure": "a calculated one from the Open Quantum Materials Database"}, "ground_state": {"method": "r²SCAN", "program": "our DFT code", "energy_above_hull_meV_per_atom": 32, "magnetic_order": "none"}, "run_times": {"this_property": ["Our DFT code, r²SCAN single point with Bader charges (8 atoms, 882 k-points): 32 s on 4 vCPUs (AMD EPYC)."]}}